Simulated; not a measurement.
{"title": "The resistivity that dilute Mg adds to NiAl", "method": "Plane-wave PAW DFT in our DFT code, at 570 eV with a Fermi–Dirac smearing of 0.1 eV. In a small cell of 64 sites, r²SCAN relaxed each defect from one or more shaken starts with no symmetry, and the lowest end was searched for lower electronic and magnetic states in each functional but LAK, which is run without spin, and only where r²SCAN finds no moment. A moment that gains under 0.01 eV is dropped. That form, and up to two within 0.2 eV of it, were then relaxed with their symmetry held in a large cell of 216 sites at the crystal's own lattice, which chose between them. The resistivity is that of a lone defect in the infinite metal, to all orders in the large cell's self-consistent potential (on 4×4×4 k-points), and is averaged over its equivalent sites and orientations. One at.% is one defect for each 100 of the crystal's atoms. PBEsol, RPBE and LAK take the same structure, scaled to their own volume of the crystal. It's the cold, dilute limit, with no phonons, clusters or Kondo effect, and with no spin–orbit coupling unless that is named.", "our tests": "In our r²SCAN tests on about ten symmetric defects in six good metals, a denser mesh or a smearing of 0.04 eV changed the resistivity by at most 2%, and a cell of half the size by at most 4% (or 5% for one very weak scatterer). On 28 impurities' places, about twice as many fresh starts of the same kinds found nothing lower by more than about 0.01 eV, but other kinds of start often did. The functionals' spread is no bound on the error. Where H, B, C, N, O, F, P, S, Cl or Ar stands for a host atom, it was also searched from farther off that site. That found a lower form or pair at about one site in five, as their records say. Other guests had that search only in a few roomy hosts. About 600 of the searched sites also had a wider search in VASP, which led to a still lower form or pair at about 4% of them, so some of the rest probably have one too.", "lab check": "This method passed its lab check on elemental metals. The main method differed from the measured residual resistivities of 67 solutes and vacancies, in 12 elemental metals, by 30% on average, where our limit for passing is 35%. The 6 vacancies were off by a factor of 1.6 on average (5 too high), and the 12 solutes in cobalt by a factor of 1.6 on average (11 too low). The worst was a magnetic solute, too low by a factor of 4.9 in r²SCAN, but within a quarter in three other functionals. The main method differed from 6 less certain values, among them Ru's only two, by a factor of 2.3 on average. We found no measurement for Rh, Ir or a compound.", "host": {"formula": "NiAl", "structure": "CsCl type", "space group": "Pm-3m (221)", "a, b and c in r²SCAN, Å": [2.864, 2.864, 2.864]}, "defects": [{"defect": "Mg on the Ni site", "the added resistivity in the dilute limit, in µΩ·cm per at.%, as a mean over directions": {"r²SCAN": 3.1, "PBEsol": 2.91, "RPBE": 2.85, "LAK": 3.3}, "the methods' range, as % of their mean": 15, "that resistivity from the small cell, in r²SCAN": {"relaxed": 2.66, "with the host's atoms left on their sites": 3.01}, "the relaxed defect, in r²SCAN": {"nearest atoms' distances from it, Å (and those of their sites in the perfect crystal)": ["8 Al at 2.61 (2.48)", "6 Ni at 2.83 (2.86)"], "largest move of a host atom, Å": 0.13, "swelling of the crystal at a fixed number of sites, Å³, from the stress": 9.4, "Bader charge, e": 1.56, "host atoms' median Bader charges, e": {"Ni": -1.94, "Al": 1.94}}, "search": {"starts": 1}}, {"defect": "Mg on the Al site", "the added resistivity in the dilute limit, in µΩ·cm per at.%, as a mean over directions": {"r²SCAN": 0.816, "PBEsol": 0.765, "RPBE": 0.776, "LAK": 0.881}, "the methods' range, as % of their mean": 14, "that resistivity from the small cell, in r²SCAN": {"relaxed": 0.751, "with the host's atoms left on their sites": 0.749}, "the relaxed defect, in r²SCAN": {"nearest atoms' distances from it, Å (and those of their sites in the perfect crystal)": ["8 Ni at 2.55 (2.48)", "6 Al at 2.86 (2.86)"], "largest move of a host atom, Å": 0.07, "swelling of the crystal at a fixed number of sites, Å³, from the stress": 3.3, "Bader charge, e": 1.6, "host atoms' median Bader charges, e": {"Ni": -1.94, "Al": 1.94}}, "search": {"starts": 1}}], "where it sits": {"about": "Each place's energy over the lowest one's, in eV, with any host atom that it replaces returned to the crystal. Vibrations are left out, and this doesn't say how much dissolves. The energies depend on the host's chemical potentials, and are given at the two outer bounds, where one of its own point defects costs nothing. A compound that forms a second phase first can stop an eV or more short of either. A functional is left out if those defects lack it, or if in it they would form by themselves. A place that is lowest at both bounds is lowest at any composition, and otherwise these don't settle it.", "at the bound that is rich in Ni": {"on the Ni site": {"r²SCAN": 2.31, "PBEsol": 2.24, "RPBE": 2.12}, "on the Al site": {"r²SCAN": 0.0, "PBEsol": 0.0, "RPBE": 0.0}}, "at the bound that is rich in Al": {"on the Ni site": {"r²SCAN": 0.26, "PBEsol": 0.25, "RPBE": 0.31}, "on the Al site": {"r²SCAN": 0.0, "PBEsol": 0.0, "RPBE": 0.0}}, "halfway between those": {"on the Ni site": {"r²SCAN": 1.28, "PBEsol": 1.25, "RPBE": 1.22}, "on the Al site": {"r²SCAN": 0.0, "PBEsol": 0.0, "RPBE": 0.0}}}, "series": ["The resistivity of Mg in place of an atom in conductors for wiring", "The resistivity of foreign atoms on the Ni site of NiAl", "The resistivity of foreign atoms on the Al site of NiAl"], "structures, in r²SCAN": {"crystal": {"primitive vectors, Å": [[2.864, 0.0, 0.0], [0.0, 2.864, 0.0], [0.0, 0.0, 2.864]], "atoms, Å": ["Ni 0 0 0", "Al 1.432 1.432 1.432"], "supercell, in primitive vectors": [[3, 3, 3], [-3, 3, -3], [-3, -3, 3]]}, "Mg on the Ni site": {"place in the crystal, Å": [0.0, 0.0, 0.0], "nearest atoms, from there": ["Mg 0 0 0", "Al 1.507 -1.507 -1.507", "Al -1.507 1.507 1.507", "Al 1.507 1.507 1.507", "Al 1.507 1.507 -1.507", "Al 1.507 -1.507 1.507", "Al -1.507 -1.507 -1.507", "Al -1.507 -1.507 1.507", "Al -1.507 1.507 -1.507", "Ni 2.831 0 0", "Ni -2.831 0 0", "Ni 0 0 2.831", "Ni 0 0 -2.831", "Ni 0 2.831 0", "Ni 0 -2.831 0", "Ni 0 2.879 -2.879", "Ni 0 -2.879 2.879", "Ni 0 -2.879 -2.879", "Ni 2.879 2.879 0", "Ni 2.879 -2.879 0", "Ni 2.879 0 2.879", "Ni 2.879 0 -2.879", "Ni -2.879 0 2.879", "Ni -2.879 2.879 0", "Ni 0 2.879 2.879", "Ni -2.879 -2.879 0", "Ni -2.879 0 -2.879"]}, "Mg on the Al site": {"place in the crystal, Å": [1.432, 1.432, 1.432], "nearest atoms, from there": ["Mg 0 0 0", "Ni 1.471 -1.471 -1.471", "Ni 1.471 1.471 -1.471", "Ni 1.471 -1.471 1.471", "Ni -1.471 -1.471 -1.471", "Ni -1.471 -1.471 1.471", "Ni -1.471 1.471 -1.471", "Ni -1.471 1.471 1.471", "Ni 1.471 1.471 1.471", "Al 2.86 0 0", "Al -2.86 0 0", "Al 0 0 2.86", "Al 0 0 -2.86", "Al 0 2.86 0", "Al 0 -2.86 0", "Al 0 2.867 -2.867", "Al 0 -2.867 2.867", "Al 0 -2.867 -2.867", "Al 2.867 2.867 0", "Al 2.867 -2.867 0", "Al 2.867 0 2.867", "Al 2.867 0 -2.867", "Al -2.867 0 2.867", "Al -2.867 2.867 0", "Al 0 2.867 2.867", "Al -2.867 -2.867 0", "Al -2.867 0 -2.867"]}}, "run_times": ["r²SCAN relaxation of the perfect crystal in our DFT code (2 atoms): 6 s on 8 vCPUs (AMD EPYC).", "r²SCAN relaxations from several starts, without symmetry, in our DFT code, 2 runs (64 atoms): 269 to 465 s each on 16 vCPUs (AMD EPYC).", "r²SCAN search for lower electronic states in our DFT code, 2 runs (64 atoms): 155 to 182 s each on 16 vCPUs (AMD EPYC).", "PBEsol stresses of the perfect crystal, for its volume, in our DFT code (2 atoms): 8 s on 8 vCPUs (AMD EPYC).", "PBEsol search for lower electronic states in our DFT code, 2 runs (64 atoms): 56 to 65 s each on 16 vCPUs (AMD EPYC).", "RPBE stresses of the perfect crystal, for its volume, in our DFT code (2 atoms): 9 s on 8 vCPUs (AMD EPYC).", "RPBE search for lower electronic states in our DFT code, 2 runs (64 atoms): 61 to 69 s each on 16 vCPUs (AMD EPYC).", "r²SCAN relaxation in our DFT code, 2 runs (216 atoms): 54 to 58 s each on 16 vCPUs (AMD EPYC).", "r²SCAN residual resistivity in our DFT code, 6 runs (64 to 216 atoms): 23 to 405 s each on 16 vCPUs (AMD EPYC).", "PBEsol residual resistivity in our DFT code, 2 runs (216 atoms): 130 to 137 s each on 16 vCPUs (AMD EPYC).", "RPBE residual resistivity in our DFT code, 2 runs (216 atoms): 150 to 161 s each on 16 vCPUs (AMD EPYC).", "LAK stresses of the perfect crystal, for its volume, in our DFT code (2 atoms): 10 s on 8 vCPUs (AMD EPYC).", "LAK residual resistivity in our DFT code, 2 runs (216 atoms): 151 to 277 s each on 16 vCPUs (AMD EPYC).", "r²SCAN single point on the perfect supercell in our DFT code, 2 runs (64 to 216 atoms): 8 to 26 s each on 16 vCPUs (AMD EPYC).", "PBEsol single point on the perfect supercell in our DFT code (216 atoms): 20 s on 16 vCPUs (AMD EPYC).", "RPBE single point on the perfect supercell in our DFT code (216 atoms): 25 s on 16 vCPUs (AMD EPYC).", "r²SCAN stresses of the perfect crystal, for its volume, in our DFT code (2 atoms): 9 s on 8 vCPUs (AMD EPYC)."]}